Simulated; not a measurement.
{"formula": "Rb3Ce2PuTe6", "space_group": "C2/m", "property": "band gap", "method": {"name": "HSE06, without phonons or spin–orbit coupling", "program": "dft", "known_error": "We have no test on such magnets, and in our tests on four magnetic dioxides of actinides HSE06 missed the measured gap by 0.3 eV on average."}, "notes": ["The least direct gap is taken within one spin.", "Spin–orbit coupling, which is left out, splits a partly filled f shell, and may change this gap markedly.", "Coordinates of k are in the reciprocal axes of the conventional cell.", "The remaining notes are on the crystal's structure and ground state.", "r²SCAN leaves the 4f electron of trivalent Ce at the Fermi level, which can make an insulator a metal. A partly filled 4f shell has several states in r²SCAN, and a calculation can end in one that is up to 0.1 eV per atom above the lowest.", "A partly filled 5f shell has several states in r²SCAN, and a calculation can end in one that is up to 0.1 eV per atom above the lowest, with another gap and another ranking of the magnetic orders.", "r²SCAN+rVV10 can choose the wrong magnetic order, or give one to a crystal that really has none."], "caution": "The crystal's structure or ground state is in some doubt; see the notes after the results.", "structure": {"cell": {"a": 8.04, "b": 14.003, "c": 8.813, "beta": 107.84}, "sites": [["Rb", "2a", 0, 0, 0], ["Rb", "4g", 0, 0.3322, 0], ["Ce", "4h", 0, 0.1664, 0.5], ["Pu", "2d", 0, 0.5, 0.5], ["Te", "4i", 0.2397, 0, 0.7071], ["Te", "8j", 0.2331, 0.3348, 0.7064]], "relaxed_in": "r²SCAN+rVV10", "starting_structure": "a calculated one from the Alexandria database"}, "values": {"band_gap_eV": 2.0, "gap_type": "indirect", "valence_top_at": "Γ", "conduction_bottom_at": "zone-boundary point k = (0.5, 0.5, −0.5)", "least_direct_gap_eV": 2.18, "least_direct_gap_at": "Γ", "band_gap_with_spin_orbit_eV": null}, "ground_state": {"method": "r²SCAN+rVV10", "program": "dft", "energy_above_hull_meV_per_atom": 0, "band_gap_eV": 0.45, "band_gap_with_spin_orbit_eV": 0.56, "magnetic_order": "ferrimagnetic", "kind_of_order_is_decided_in_this_method": false}, "notes_on_the_results": {"notes": ["Both edges belong to the majority spin.", "HSE06 with spin–orbit coupling isn't set up here for magnets. The change that the coupling makes in r²SCAN+rVV10 would leave a gap of 2.11 eV, but what it does to this partly filled shell there needn't hold in HSE06.", "The remaining notes are on the crystal's structure and ground state.", "The ground state's moments on plutonium are the spins alone, without the orbital moments that spin–orbit coupling brings. The real moments on plutonium, and their order, may be quite different, or they may vanish.", "The magnetic order is undecided, since the lowest states are too close to rank with confidence."]}, "run_times": {"this_property": ["HSE06 single point with band energies (12 atoms, 3×3×3 k-mesh, bands at 6 k-points, spin-polarised): 16 min on 16 vCPUs (Intel Xeon).", "HSE06 single point with band energies (12 atoms, 3×3×3 k-mesh, bands at 6 k-points, spin-polarised): 9.2 min on 32 vCPUs (Intel Xeon).", "PBEsol+U single point, 2 runs (12 atoms, 6 k-points, spin-polarised): 41 s to 5.4 min each on 4 vCPUs (Intel Xeon).", "PBEsol+U search for the lowest filling of the orbitals (12 atoms, 6 k-points, spin-polarised, light settings): 4.3 min on 4 vCPUs (Intel Xeon).", "Together these used 10 vCPU-hours."]}}